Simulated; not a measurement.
{"fragment": "H", "formula": "H", "covered_by": "(Cp)*, 5 in the cell, or 2.7 a nm²", "abbreviations": {"Cp": "cyclopentadienyl, C5H5"}, "face": "θ-CuAl₂(001)", "about": "Part of a network of reactions for the thermal atomic layer deposition of CuAl2 on itself. The slab was cut from the crystal at rev-vdW-DF2's lattice (a = 6.044, c = 4.870 Å), and is 7.1 Å thick, with its lowest 55% of atoms held and Al outermost. In rev-vdW-DF2 it had the lowest surface energy of 29 endings of 9 low-index faces that aren't polar, each in its smallest cell, at chemical potentials midway between those of the film's equilibria with its two neighbouring solids. In rev-vdW-DF2's tests of this slab with Cl, CO and an adatom, a finer k-mesh than the energies' moved an energy of adsorption by up to 0.07 eV (5.8%), a wider cell (where the site was the same) by 0.02 eV (1.8%), and more held layers by 0.10 eV (8.0%), where the percentages are of those energies' mean size. The film is taken to be this form of the crystal, though it may grow in another, or be amorphous.", "method": "Plane-wave PAW DFT in our DFT code. rev-vdW-DF2 made the structures and vibrations, from starts that learned potentials proposed, and r²SCAN+rVV10, optB88-vdW and RPBE are single points on those structures. optB88-vdW is close kin to rev-vdW-DF2, so their agreement shows little. RPBE has no dispersion, so it binds large fragments too weakly, to the slab and to each other. A star marks what is adsorbed. Energies are electronic, with no zero-point energy unless they say so. PET-MAD ran with D3 dispersion. The slab is Al80Cu30, with its lowest 60 atoms held, in a cell of 1.83 nm² by 25 Å, with a dipole correction. Its k-mesh is 2×2 shifted for structures and 3×3 for energies, which are extrapolated from a Gaussian smearing of 0.2 eV. Each energy had a search for lower electronic states. rev-vdW-DF2's also tested for a magnet, and the other methods have spin only where it found one. In a bond or a structure the slab's atoms are marked (s) and the layer's (l), and z is from the slab's highest atom under the layer alone. Atoms count as bonded within 1.22 times the sum of their covalent radii plus 0.1 Å, and hollows of different stacking aren't told apart. Wavenumbers are with the slab held still, so by the reduced mass the stretch of a bond to one of its atoms is too low, by up to about half where that atom is much the lighter. The layer is held still too, so the stretch of a heavy atom's bond to one of its light atoms can be several times too low. The layer's copies are spectators, and whatever the equation names is added to them. Every structure has that same count, which stay whole on the slab but are arranged anew, and its energy is taken against the layer alone, as its own search arranged it, which needn't be the lowest way. What is added can squeeze the spectators into the rest of a small cell, which can cost more than on a wide face at this coverage. Only a metal atom that is added, bare or in a complex, may bond to spectators, and not if one of its ligands is their like. Any other bond to one counts as another species, and so as another step. Whether such a layer would form, or last at a process's temperature, isn't tested here.", "the_layer_alone_in_rev-vdW-DF2": {"copies_by_their_bonds": {"C to 1 Al (×3)": 4, "C to 1 Al (×2)": 1}}, "known_errors": ["Against 9 binding energies of H, O and small molecules on Ru, Rh and Ir, derived from measurements, the mean absolute error was 0.33 eV (29% of the mean size) in rev-vdW-DF2, 0.49 (43%) in r²SCAN+rVV10, 0.33 (29%) in optB88-vdW and 0.29 (25%) in RPBE. In rev-vdW-DF2, all of them were too strong. RPBE's error is mostly that of NH₃ and two alkanes, which it binds too weakly or not at all. In rev-vdW-DF2, 7 differences between them of over 0.2 eV (0.61 on average) were 25% off, and 100% had the right sign. So rev-vdW-DF2 missed our pass mark (0.2 eV and 25%, with differences under 50% off and 85% right in sign). Trends between faces are barely tested. No measured case had a halogen, a precursor or a large ligand, or was on Mo or a compound.", "That check is of clean faces. Among spectators only two values were checked, water's binding among O on Ru and CO's barrier to burning among O on Rh (with 0.44 of a layer, against the measured 0.5), and the mean absolute error was 0.18 eV (20% of the mean size) in rev-vdW-DF2, 0.33 (37%) in r²SCAN+rVV10, 0.18 (21%) in optB88-vdW and 0.27 (30%) in RPBE. These are too few for a pass.", "A lower arrangement may exist. A fragment that is no step's reactant has seldom had such a start.", "Of 161 random states and tops on covered faces, a search twice as long from another seed found one lower by over 0.1 eV for 29 (18%), by 1.12 eV at most, and only a higher one for 25. It found one for 1 of the 2 that had none.", "In 14 random cases with no spin in the narrower cells, VASP's r²SCAN+rVV10 gave the saddles' heights over their two ends within 0.008 eV of this program's on average (1.0% of their mean size), and 0.04 eV at worst."], "search": "The learned potential PET-MAD relaxed 66 starts, and then 32 changes to the lowest. Some were set aside, as it bonded to a spectator (10 starts). Another learned potential relaxed the lowest again. DFT relaxed 4 of the proposed structures.", "reaction": "0.5 H2(g) → H*", "its_energy_eV": {"covered": {"rev-vdW-DF2": -0.03, "r²SCAN+rVV10": -0.15, "optB88-vdW": -0.04, "RPBE": 0.13, "range": "0.28 eV, of values near zero (0.12 eV without RPBE)", "signs": "differ, but only by RPBE's"}, "clean": {"rev-vdW-DF2": -0.09, "r²SCAN+rVV10": -0.07, "optB88-vdW": -0.14, "RPBE": -0.03}}, "rise_from_the_clean_face_eV": {"rev-vdW-DF2": 0.06, "r²SCAN+rVV10": -0.07, "optB88-vdW": 0.1, "RPBE": 0.16, "range": "0.23 eV, of values near zero (0.17 eV without RPBE)", "signs": "differ"}, "in_rev-vdW-DF2": {"bonded": "H to 2 Al", "bonded_on_the_clean_face": "H to 1 Al", "bonds_to_the_slab_Å": {"H1–Al(s)": [1.75, 1.83]}, "bader_charge_e": -0.83, "work_function_eV": {"the_layer_alone": 4.18, "with_it": 4.17}, "wavenumbers_cm-1": "521 879 1273", "to_the_nearest_spectators_Å": ["H1–H(l) 2.49", "H1–H(l) 2.95", "H1–H(l) 3.47"], "structure_Å": "H1 0.00 0.00 0.59; Al(s) -1.27 0.39 -0.55; Al(s) 1.59 -0.59 -0.09; H(l) 0.90 -1.66 2.21; H(l) -1.18 -1.52 2.82; H(l) -2.72 1.74 1.86"}, "notes": ["Some of the clean face's values are from a cell of another width."], "run_times": ["a search for a fragment's layers with the learned potential PET-MAD (260 atoms): 10,960 s on 16 vCPUs (AMD EPYC).", "anneals by molecular dynamics, and relaxations with a learned potential, and not DFT (160 atoms): 106 s on one shared H100.", "relaxations with a learned potential, and not DFT, 2 runs (160 to 161 atoms): 2 s each on one shared H100.", "rev-vdW-DF2 relaxation of a slab in our DFT code, 9 runs (160 to 161 atoms): 126 to 785 s each on 16 vCPUs (AMD EPYC, Intel Xeon).", "rev-vdW-DF2 single point on a slab in our DFT code, with a search for lower electronic states, 3 runs (160 to 161 atoms): 48 to 344 s each on 16 vCPUs (AMD EPYC, Intel Xeon).", "a search for a fragment's poses with the learned potential PET-MAD (111 atoms): 78 s on 16 vCPUs (AMD EPYC).", "a search for a fragment's poses among spectators with the learned potential PET-MAD (161 atoms): 684 s on 16 vCPUs (AMD EPYC).", "r²SCAN+rVV10 single point on a slab in our DFT code, with a search for lower electronic states, 2 runs (160 to 161 atoms): 252 to 414 s each on 16 vCPUs (AMD EPYC).", "optB88-vdW single point on a slab in our DFT code, with a search for lower electronic states, 2 runs (160 to 161 atoms): 94 to 156 s each on 16 vCPUs (AMD EPYC).", "RPBE single point on a slab in our DFT code, with a search for lower electronic states, 2 runs (160 to 161 atoms): 92 to 122 s each on 16 vCPUs (AMD EPYC, Intel Xeon).", "rev-vdW-DF2 force constants of an adsorbate by finite differences in our DFT code (161 atoms): 181 s on 16 vCPUs (AMD EPYC)."]}